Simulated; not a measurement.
{"formula": "La3C2Br3", "space_group": "C222_1", "property": "band gap", "method": {"name": "HSE06, without phonons or spin–orbit coupling", "program": "dft", "known_error": "In our tests HSE06 closed several narrow gaps, of up to 0.3 eV, and an optical one of 0.75 eV. A zero can also be false where the real crystal has a lower symmetry."}, "notes": ["The calculation keeps the crystal's symmetry, so it could miss a gap that needs orbitals or charges to order, or atoms to pair."], "caution": "The crystal's structure or ground state is in some doubt; see the notes after the results.", "structure": {"cell": {"a": 11.552, "b": 17.121, "c": 17.113}, "sites": [["La", "4b", 0, 0.1226, 0.25], ["La", "4b", 0, 0.3362, 0.25], ["La", "8c", 0.0115, 0.3726, 0.5034], ["La", "8c", 0.0337, 0.1426, 0.0163], ["La", "8c", 0.2177, 0.2665, 0.3954], ["La", "8c", 0.2354, 0.2553, 0.1252], ["La", "8c", 0.239, 0.4856, 0.6062], ["C", "8c", 0.007, 0.2195, 0.1504], ["C", "8c", 0.0057, 0.279, 0.0948], ["C", "8c", 0.2391, 0.4016, 0.4756], ["C", "8c", 0.2426, 0.3426, 0.5318], ["Br", "8c", 0.0032, 0.0079, 0.6168], ["Br", "8c", 0.0114, 0.243, 0.8677], ["Br", "8c", 0.0214, 0.4948, 0.1335], ["Br", "8c", 0.2321, 0.3679, 0.7592], ["Br", "8c", 0.2371, 0.117, 0.4966], ["Br", "8c", 0.2451, 0.1146, 0.7581]], "relaxed_in": "r²SCAN+rVV10", "starting_structure": "a measured one from the Crystallography Open Database"}, "values": {"band_gap_eV": 0.0}, "ground_state": {"method": "r²SCAN+rVV10", "program": "dft", "energy_above_hull_meV_per_atom": 0, "band_gap_eV": 0.0, "magnetic_order": "none"}, "notes_on_the_results": {"notes": ["The bands touch, cross or nearly do, so any gap is under 0.05 eV.", "The band edges aren't followed once the gap has closed, so how far the bands overlap or have crossed is unknown.", "The remaining notes are on the crystal's structure and ground state.", "The ground state's bands, in r²SCAN+rVV10, touch or overlap only slightly, and that functional can close a real gap."]}, "run_times": {"this_property": ["HSE06 single point with band energies (64 atoms, 3 k-points, bands at 7 k-points): 5.0 min on 32 vCPUs (Intel Xeon)."]}}